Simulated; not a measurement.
{"formula": "Y2(SeO4)3", "space_group": "R-3c", "property": "electronic permittivity and Born charges", "method": {"name": "HSE06 perturbation theory, with the ions held, on the structure from r²SCAN", "program": "dft", "known_error": "In our tests of HSE06 on 19 crystals without moments, the electronic permittivity was typically 2% from the measured one, and at worst 35% too low."}, "notes": ["The indices and the reflectance, at normal incidence, hold well below the gap and above the vibrations, and the polarisability is by Clausius and Mossotti's relation. A single permittivity is a mean over directions, and the single index and the reflectance follow from the mean electronic permittivity. The principal indices are listed lowest first, and the birefringence is their spread.", "Tensors have x along a and y in the plane of a and b, and a Born tensor is that of the atom at its site's listed position, with a row for each direction of the field. An element's sites are numbered in the structure's order.", "The remaining notes are on the crystal's structure and ground state.", "The gap in r²SCAN is typically 20 to 30% too narrow, by our tests."], "caution": "Some of these results are doubtful; see the notes after them.", "structure": {"cell": {"a": 9.534, "c": 25.081}, "sites": [["Y", "12c", 0, 0, 0.1453], ["Se", "18e", 0.2834, 0, 0.25], ["O", "36f", 0.0415, 0.2068, 0.1981], ["O", "36f", 0.0302, 0.2062, 0.9046]], "relaxed_in": "r²SCAN", "starting_structure": "a guess, made by putting other elements into another crystal's structure, and relaxing or resizing it with learned potentials"}, "values": {"electronic_permittivity": 2.36, "refractive_index": 1.54, "principal_refractive_indices": [1.526, 1.54, 1.54], "birefringence": 0.013, "reflectance_below_the_gap": 0.045, "electronic_polarisability_Å3_per_formula_unit": 24.5, "electronic_permittivity_tensor": [[2.37, 0, 0], [0, 2.37, 0], [0, 0, 2.33]], "born_charges_e": [{"site": "Y", "mean": 4.33, "tensor": [[4.36, -0.2, 0], [0.2, 4.36, 0], [0, 0, 4.27]]}, {"site": "Se", "mean": 3.71, "tensor": [[3.99, 0, 0], [0, 3.55, -0.33], [0, -0.7, 3.58]]}, {"site": "O1", "mean": -1.59, "tensor": [[-1.25, 0.5, 0.51], [0.45, -1.64, -0.82], [0.43, -0.81, -1.9]]}, {"site": "O2", "mean": -1.7, "tensor": [[-1.18, 0.63, 0.34], [0.67, -2.6, -0.79], [0.43, -0.87, -1.31]]}]}, "ground_state": {"method": "r²SCAN", "program": "dft", "energy_above_hull_meV_per_atom": 0, "magnetic_order": "none"}, "notes_on_the_results": {"notes": ["The structure's stability wasn't tested in HSE06. In r²SCAN a vibration at Γ is imaginary, at 40i cm⁻¹."]}, "run_times": {"this_property": ["HSE06 single point (34 atoms, 9 k-points): 28 s on 16 vCPUs (AMD EPYC).", "HSE06 DFPT permittivity and Born charges with their ground state (34 atoms, 9 k-points, further k-points of its own for the field's response): 76 s on 32 vCPUs (AMD EPYC).", "Together these used 48 vCPU-minutes."]}}